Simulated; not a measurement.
{"material": "amorphous Ni₆₁Al₂₅Nb₉Ta₅", "nominal_atomic_percent": {"Al": 25.0, "Nb": 9.0, "Ni": 61.0, "Ta": 5.0}, "how_its_cells_were_made": "The learned potential PET-MAD-S 1.6 cooled 6 melts of about 100 atoms (starting temperature 2000 to 2300 K) at 22 to 25 K/ps, with its pressure corrected to DFT's, to 45% of their starting temperature, and then to 300 K in a few ps. VASP, in r²SCAN at one k-point, without spin, then relaxed each glass's atoms and volume at 0 K. So fast a quench leaves more disorder than a real glass has, and the composition may really crystallise or unmix.", "cell": "Number 6 of 6. One cell's values scatter about the glass's.", "atoms_in_the_cell": {"Al": 26, "Nb": 9, "Ni": 63, "Ta": 5}, "structure": {"method": "A learned potential's quench, relaxed in r²SCAN by VASP.", "cubic_cell_side_angstrom": 10.834, "positions_angstrom": {"Al": [[4.25, 8.66, 4.28], [5.53, 2.09, 8.42], [4.83, 4.48, 5.24], [8.1, 9.92, 9.83], [7.22, 3.0, 2.12], [9.47, 4.39, 6.73], [5.88, 7.2, 2.62], [1.03, 2.56, 3.02], [1.66, 1.65, 5.62], [8.99, 4.73, 2.93], [6.68, 0.4, 0.74], [2.39, 4.8, 8.26], [10.47, 3.37, 0.54], [8.53, 3.39, 9.16], [5.42, 7.12, 0.05], [5.17, 0.48, 4.32], [6.96, 1.19, 6.18], [1.63, 6.39, 4.58], [5.94, 5.83, 7.39], [9.66, 8.28, 0.82], [2.91, 10.29, 7.61], [2.87, 2.19, 8.1], [8.02, 6.51, 10.35], [1.99, 4.36, 1.26], [9.63, 7.01, 6.78], [5.34, 10.32, 9.03]], "Nb": [[7.86, 0.61, 3.51], [3.11, 8.52, 9.99], [10.62, 5.6, 9.13], [8.96, 9.77, 5.78], [4.11, 3.79, 10.35], [4.76, 8.3, 7.1], [1.62, 7.07, 1.69], [0.53, 8.91, 7.83], [3.52, 10.68, 2.01]], "Ni": [[8.67, 1.81, 0.32], [3.84, 6.29, 3.62], [6.08, 2.67, 4.27], [9.01, 10.58, 1.26], [8.19, 5.75, 8.16], [7.21, 9.92, 7.53], [4.51, 4.03, 7.67], [0.6, 7.76, 10.15], [3.81, 8.22, 1.9], [0.45, 4.91, 2.93], [9.55, 10.52, 8.11], [10.8, 8.07, 5.09], [10.21, 1.16, 4.47], [4.35, 2.1, 6.11], [10.6, 10.05, 10.2], [10.05, 5.69, 4.83], [0.92, 0.69, 7.8], [5.67, 6.88, 5.15], [1.59, 0.36, 3.35], [8.32, 4.35, 0.47], [7.22, 8.63, 0.74], [0.3, 0.99, 1.21], [4.24, 6.25, 9.04], [8.45, 3.04, 4.81], [2.16, 7.2, 8.14], [7.35, 7.69, 6.76], [5.84, 9.75, 2.6], [2.05, 5.87, 10.29], [9.49, 2.42, 2.59], [10.37, 5.85, 0.79], [10.4, 1.69, 9.49], [3.43, 2.02, 3.82], [2.76, 2.13, 1.29], [6.15, 5.06, 1.01], [6.34, 4.7, 9.45], [6.56, 9.37, 5.02], [0.18, 3.49, 5.1], [7.52, 5.24, 5.68], [1.57, 3.14, 9.99], [6.4, 2.67, 10.72], [4.4, 1.12, 10.53], [2.34, 8.33, 6.02], [8.06, 6.59, 1.87], [8.14, 8.98, 2.9], [5.25, 1.61, 2.12], [3.5, 6.16, 6.36], [2.51, 3.79, 6.1], [1.91, 8.72, 3.62], [2.51, 4.3, 3.86], [6.61, 5.06, 3.48], [6.42, 8.03, 9.04], [7.2, 3.37, 7.15], [5.03, 9.54, 0.32], [5.06, 10.71, 6.7], [0.54, 3.24, 7.68], [0.75, 10.25, 5.6], [10.24, 7.2, 2.93], [7.66, 1.22, 8.8], [0.8, 5.6, 6.69], [9.1, 8.05, 8.79], [3.8, 5.92, 1.13], [1.42, 9.53, 1.23], [3.12, 10.57, 5.17]], "Ta": [[1.93, 0.46, 10.18], [9.59, 1.72, 6.83], [4.53, 3.95, 2.5], [8.11, 7.19, 4.41], [10.47, 9.81, 3.17]]}}, "density": {"method": "The volume that VASP's r²SCAN gave after the learned potential's quench.", "known_error": "Against 31 measured amorphous metals it was 3% high on average, and its root-mean-square error in a change was 9%.", "g_per_cm3": 8.02}, "resistivity": {"method": "Calculated by the Kubo–Greenwood formula, in r²SCAN without spin, by our plane-wave PAW DFT code, at 500 eV on a shifted 3×3×3 mesh. The formula's delta function is broadened to a half-width of 0.1 eV at 1/e of its height. The conductivity is averaged over the axes. The structure is VASP's relaxed one, with no thermal motion, so the temperature enters only by the Fermi function. Spin–orbit coupling, localisation beyond the cell, and a real sample's impurities, voids and surfaces are left out.", "known_error": "It narrowly missed our bar on 93 measured amorphous metals with under 40% of Mn, Fe and Co. It was about 10% low on average, and the root-mean-square error of the logarithm was 26% (32% among films), against 53% for one constant. By a split made afterwards, the 71 that are based on transition metals give 21% against 28%, with 83% of clearly different pairs in the right order, where our bar is 85%. All ten that measure over 300 µΩ cm came out at 0.4 to 0.7 of that. Only one of the 93 held nitrogen, and none was a boride or phosphide of an early transition metal.", "at_300_k_microohm_cm": 149.0, "at_other_broadenings_microohm_cm": {"0.05 eV": 153.0, "0.2 eV": 150.0, "0.4 eV": 154.0}, "notes_on_the_results": {"cautions": ["Among the checked alloys that were calculated at 100 to 200 µΩ cm, one constant did as well as this method (22%), so a small difference from another such alloy may not be real."]}}, "density_of_states": {"method": "Our sums over the same levels, in r²SCAN without spin, by our plane-wave PAW DFT code, each broadened by exp(−x²/s²) with s = 0.15 eV, and counting both spins.", "known_error": "It wasn't checked against measurements. A measured Sommerfeld coefficient is larger than the bare one, by the electrons' coupling to vibrations and spins.", "at_the_fermi_level_per_ev_and_atom": 0.64}, "run_times": ["r²SCAN ground state and Kubo–Greenwood sums in our DFT code (103 atoms): 212 s on 16 vCPUs (AMD EPYC)."]}